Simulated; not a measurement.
{"formula": "LaNi3", "space_group": "R-3m", "property": "magnetocrystalline anisotropy and orbital moments", "method": {"name": "r²SCAN with spin–orbit coupling, in the projected form, by second variation, summed by tetrahedra, without the spins' canting", "program": "dft", "known_error": "On 20 ferromagnetic metals in our tests, given their measured structures and orders, it had the measured easy direction for 16 and the anisotropy constant within a factor of two for 10, but another order can reverse its sign. r²SCAN has no unique form for spins that can tilt. On 60 random magnets with small cells, in the DFT code but with smearing, older PAW data and coarser k-meshes, the spin–orbit part in its multicollinear form, which we trust less, differed from the projected form's by a median of 21%, and had the other sign for 6."}, "notes": ["The anisotropy is for 0 K, and includes the dipolar energy. We haven't tested the orbital moments against measurements.", "An element's sites are numbered as they come in the structure."], "caution": "Some of these results are doubtful; see the notes after them.", "structure": {"cell": {"a": 5.013, "c": 24.851}, "sites": [["La", "3a", 0, 0, 0], ["La", "6c", 0, 0, 0.1378], ["Ni", "3b", 0, 0, 0.5], ["Ni", "6c", 0, 0, 0.3324], ["Ni", "18h", 0.1674, 0.8326, 0.2533]], "relaxed_in": "r²SCAN", "starting_structure": "a measured one from the Crystallography Open Database"}, "values": {"anisotropy_constant_MJ_per_m3": -0.047, "anisotropy_energy_meV_per_magnetic_atom": -0.0066, "easy_plane_at_right_angles_to": "c", "direction_is_clear_of_the_k_point_error": true, "spin_magnetisation_T": 0.06, "orbital_moments_μB": {"spins along c": {"La1": -0.004, "La2": -0.003, "Ni1": 0.005, "Ni2": 0.012, "Ni3": 0.011}, "spins along a": {"La1": -0.003, "La2": -0.003, "Ni1": 0.004, "Ni2": 0.02, "Ni3": 0.012}}}, "ground_state": {"method": "r²SCAN", "program": "dft", "energy_above_hull_meV_per_atom": 7, "magnetic_order": "ferromagnetic", "kind_of_order_is_decided_in_this_method": false}, "notes_on_the_results": {"notes": ["Spin–orbit coupling is added to the collinear state by second variation. In r²SCAN the spin moments within atomic spheres are La1 −0.04, La2 −0.04, Ni1 0.06, Ni2 0.22, Ni3 0.15 μB.", "The spins lie in the plane at right angles to c. Along c they cost 0.0066 meV per magnetic atom more, so K = −0.047 MJ/m³, to within about 0.022 from the k-points and how they are summed.", "In meV per magnetic atom, the energy along a less that along c is made of −0.0006 from spin–orbit coupling in second variation with smearing, −0.0061 from removing the smearing and +0.0000 from the dipolar fields between the atoms (without a sample's shape). Half the change in each element's spin–orbit energy is La +0.0015, Ni −0.0023. That splits what two elements cause together equally between them, and would add up to the first part if second order were exact. The shares leave out what removing the smearing adds, so they are at best a rough guide to which element causes the anisotropy.", "Orbital moments are means over a site's atoms, projected on orthogonalised (Löwdin) atomic orbitals, in second variation, and positive where parallel to the atom's spin.", "The anisotropy field 2|K|/M would be 1.85 T, but no field, magnetic hardness or energy product is given as a value where μ₀M is under 0.2 T.", "The elements' parts nearly cancel, so second variation may be far off a self-consistent result.", "The dipolar part is summed over the spin density of the run without spin–orbit coupling. It leaves out each atom's field on itself, taking an atom to be all the points that lie nearest to it.", "In its projected form, r²SCAN sees the spin density only along the direction that is being tested, so a tilt of the spins away from that direction has no exchange field. Symmetry lets the spins cant when they lie along some of these directions. The projected form leaves out the energy of that canting, which can exceed the whole anisotropy, and reverse its sign.", "The finest k-mesh has 2,048 points. The directions' energies are summed on it by tetrahedra, which have no smearing but converge more slowly with the k-mesh. The density, the spin and orbital moments and the elements' shares have a Gaussian smearing of 0.1 eV. The PAW data and the cutoff, of 528 eV, are the defaults of the DFT code.", "The remaining notes are on the crystal's structure and ground state.", "The magnetic order is undecided, since the lowest states are too close to rank with confidence. DFT often gives a metal weak moments that the real one lacks, so this one's may not be real."]}, "run_times": {"this_property": ["r²SCAN single point (12 atoms, 256 k-points, spin-polarised): 60 s on 4 vCPUs (Intel Xeon).", "NumPy and SciPy, dipolar sum over the spin density: 9 s on 4 vCPUs (Intel Xeon).", "r²SCAN single point with force-theorem magnetic anisotropy, continued from the converged state (12 atoms, 256 k-points, 2,048-point k-mesh for the non-self-consistent bands, spin-polarised): 9.8 min on 4 vCPUs (Intel Xeon).", "Together these used 44 vCPU-minutes."]}}